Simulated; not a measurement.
{"property": "XPS core-level shifts at a defect", "host": "hafnon, HfSiO₄", "formula": "HfSiO4", "space_group": "I4_1/amd", "defect": "N on a site of O", "symbol": "N_O(-1)", "charge": -1, "series": ["Core-level shifts of the host's atoms around a guest on a site of O in hafnon, HfSiO₄"], "method": "Every value is calculated by DFT, and not measured, in the plane-wave PAW program VASP 6.6.1. The cell has 180 sites, on a lattice from r²SCAN in our DFT code, with one mean-value k-point, a cutoff of 410 eV and the PAW files Hf_sv_GW, N, O and Si_GW. The start is the lowest state of this charge in an earlier search of many sites, shapes and spins, in r²SCAN and HSE06. Its relaxation is in the meta-GGA r²SCAN, as a closed shell. That state's bonds, charges and core levels are used to choose at most three atoms, within 5.5 Å of the defect. On that structure, r²SCAN, the screened hybrid HSE06 and the GGA PBEsol give each one's binding energy as the difference of two total energies (ΔSCF), without and with a whole core hole. Its electron leaves the cell, the valence electrons relax, and the atoms and the other core electrons are held. The hole has no spin, and there is no spin–orbit coupling. Such an energy holds a constant of the PAW file, so only its shift is given, from a reference in the same supercell. Our own code aligns each cell with the perfect one by its far atoms' core levels, and takes out the potential of a charged defect's images, as Kumagai and Oba's point charges (Phys. Rev. B 89, 195205) in the crystal's calculated static permittivity. Bader charges are from critic2, with the smooth valence density summed in the whole density's basins, so they can differ from all-electron ones. The warm-ups start from neutral atoms' density, which in a charged cell draws a harmless warning from VASP's mixer (BRMIX).", "definitions": "A positive shift is to a higher binding energy. It's that between two peaks of one sample, with one Fermi level, in the limit of few defects. A defect that moves the Fermi level also moves all the peaks together, which isn't counted. A charged defect's own potential is counted, with no screening by free carriers or by a nearby defect of the other sign. The initial-state part is from the Kohn–Sham core level in the ground state, and the screening part is the rest, which is negative where the electrons screen the hole better than at the reference. The final state is the one that an SCF with a closed shell reached, and there are no satellites, widths or intensities. Few atoms lie beside a dilute defect, so a shift doesn't show that its peak could be seen. A small v is a vacancy.", "lab_check": "This method missed its lab check, whose mark was a mean miss of 25%. On 36 shifts of a host's atom with one or two known bonds changed, r²SCAN's mean miss was 0.63 eV, or 56% of the measured shifts' mean size (59% in HSE06 and 52% in PBEsol). Of the 34 that were measured at 0.3 eV or more, it gave 33 the right sign and 1 almost no shift, but it gave the smaller shift of Si–H in silicon the wrong sign. All are lines of O, C, Si, Ge or As, so no metal's line was checked, and none was measured at a lone defect in a bulk crystal. They are of the same bond at a surface, at an interface or in a film, where its strain, screening and charge differ. Our shift was too large in 13 of the 14 where our defect was charged (mostly O–H), and too small in 15 of the 22 where it was neutral. On 6 shifts between two forms of a guest, mostly in heavily doped or implanted samples, r²SCAN's mean miss was 2.55 eV (89%), with every sign right. Most of that miss is from two shifts in SiO₂ between forms of opposite charge, which it made about 2.5 times too large.", "known_error": "In our tests in r²SCAN, a cell about twice as large moved 35 shifts at 16 charged defects by a mean 0.02 eV (1.5% of their mean size) and at most 0.08, and 12 shifts at 6 neutral ones by a mean 0.04 eV (6%) and at most 0.15, at a deep defect in silicon. A cutoff of 600 eV with harder PAW files for the light elements moved 20 shifts by a mean 0.01 eV (0.7%). Like atoms' core levels in the perfect cells differ by up to 0.04 eV, and mostly by under 0.01, so a shift of under 0.1 eV means little. Searching 61 defects again, with three times the random moves, found a lower state at 7 of their 183 stable charges (4%).", "notes": ["N's own line isn't given, as this defect is the reference for N's other forms in this crystal.", "In our tests on a few gas molecules, this PAW file for Hf, with its frozen core, made Hf 4f shifts from the HfO₂ molecule's line about 0.3 eV (19%) larger than all-electron ΔSCF's in PySCF.", "In our tests on a few gas molecules, the frozen core of this PAW file for Si made Si 2p shifts about 10% larger than all-electron ΔSCF's in PySCF with bonds to F or Cl, and about 20% with bonds to O."], "lines": [{"line": "Hf 4f", "atom": "Hf3", "which": "the Hf whose bonds the defect changes most, or one of several such, which is on or near a site of its own, 2.0 Å from the nearest part of the defect", "neighbours_in_r²SCAN": "1 N at 2.02 Å and 7 O at 2.13 to 2.33 Å", "Bader_charge_in_r²SCAN_e": 2.66, "against": "the line of Hf in the perfect crystal", "shift_eV": {"r²SCAN": -1.09, "HSE06": -1.11, "PBEsol": -1.03}, "agreement_between_methods": "The three methods agree on the sign. They span 0.08 eV, or 7% of their mean size.", "parts_in_r²SCAN_eV": {"initial_state": -0.97, "screening": -0.12}, "alignment_and_images_included_in_r²SCAN_eV": -0.27, "reference_sites_in_r²SCAN": [{"neighbours": "8 O at 2.12 to 2.26 Å", "Bader_charge_e": 2.74}]}, {"line": "O 1s", "atom": "O5", "which": "of the O at and around the defect, the one with the largest initial-state shift, which is on or near a site of its own, 2.5 Å from the nearest part of the defect", "neighbours_in_r²SCAN": "1 Si at 1.64 Å and 2 Hf at 2.06 to 2.30 Å", "Bader_charge_in_r²SCAN_e": -1.48, "against": "the line of O in the perfect crystal", "shift_eV": {"r²SCAN": -0.71, "HSE06": -0.73, "PBEsol": -0.68}, "agreement_between_methods": "The three methods agree on the sign. They span 0.05 eV, or 7% of their mean size.", "parts_in_r²SCAN_eV": {"initial_state": -0.6, "screening": -0.11}, "alignment_and_images_included_in_r²SCAN_eV": -0.26, "reference_sites_in_r²SCAN": [{"neighbours": "1 Si at 1.62 Å and 2 Hf at 2.12 to 2.26 Å", "Bader_charge_e": -1.48}]}, {"line": "Si 2p", "atom": "Si2", "which": "the Si whose bonds the defect changes most, or one of several such, which is on or near a site of its own, 1.6 Å from the nearest part of the defect", "neighbours_in_r²SCAN": "1 N at 1.64 Å and 3 O at 1.64 to 1.65 Å", "Bader_charge_in_r²SCAN_e": 3.14, "against": "the line of Si in the perfect crystal", "shift_eV": {"r²SCAN": -1.27, "HSE06": -1.28, "PBEsol": -1.2}, "agreement_between_methods": "The three methods agree on the sign. They span 0.08 eV, or 6% of their mean size.", "parts_in_r²SCAN_eV": {"initial_state": -1.06, "screening": -0.21}, "alignment_and_images_included_in_r²SCAN_eV": -0.27, "reference_sites_in_r²SCAN": [{"neighbours": "4 O at 1.62 Å", "Bader_charge_e": 3.19}]}], "structure_in_r²SCAN": {"shape": "One N lies on a 3-fold site of O, with 1 Si at 1.64 Å and 2 Hf at 2.02 to 2.14 Å.", "largest_force_eV_per_Å": 0.01, "nearest_and_most_shifted_atoms": {"columns": "atom, x, y and z (Å from the defect's middle), Bader charge (e), and initial-state shift (eV; Hf 4f, O 1s and Si 2p) from its own site in the perfect crystal, or for one of the defect's own atoms from its reference", "rows": ["N1 0.000 0.000 0.000 -1.89 –", "Si2 -1.210 0.000 -1.113 +3.14 -1.06", "Hf3 1.988 0.000 0.386 +2.66 -0.97", "Hf4 -1.171 0.000 1.791 +2.68 -0.79", "O5 -2.494 -0.001 -0.090 -1.48 -0.60", "O6 0.863 0.000 2.347 -1.49 -0.47", "O7 -1.262 1.210 -2.231 -1.47 -0.45", "O8 -1.262 -1.211 -2.231 -1.47 -0.45", "O9 -1.263 2.107 1.477 -1.48 -0.38", "O10 -1.263 -2.108 1.476 -1.48 -0.38", "O11 2.098 -1.229 -1.554 -1.49 -0.40", "O12 2.098 1.229 -1.554 -1.49 -0.41", "O13 2.085 2.090 0.788 -1.49 -0.37", "O14 2.085 -2.090 0.790 -1.49 -0.36", "Si15 2.071 0.000 -2.608 +3.19 -0.32", "O16 -0.012 3.288 -0.706 -1.48 -0.25", "O17 4.150 0.001 -0.034 -1.49 -0.52"]}, "primitive_cell_Å": ["3.2906 3.2906 2.9854", "-3.2906 -3.2906 2.9854", "3.2906 -3.2906 -2.9854"], "supercell_matrix": [[3, 1, 1], [-1, 0, 2], [-2, -3, -2]], "nearest_image_Å": 13.7}, "run_times": ["r²SCAN relaxation in VASP, with core levels and a triplet's single point (180 atoms): 1,528 s on 16 vCPUs (Intel Xeon).", "r²SCAN relaxation of the perfect cell in VASP, with core levels (180 atoms): 632 s on 16 vCPUs (AMD EPYC).", "r²SCAN single point in VASP, and its Bader charges in critic2, 2 runs (180 atoms): 389 to 599 s each on 16 vCPUs (AMD EPYC, Intel Xeon).", "r²SCAN single points without a core hole and with each, in VASP, from a semilocal warm-up, 4 runs (180 atoms): 908 to 1,181 s each on 16 vCPUs (AMD EPYC).", "HSE06 single point without a core hole, in VASP, from a semilocal warm-up, 2 runs (180 atoms): 2,221 to 2,858 s each on 16 vCPUs (AMD EPYC).", "HSE06 single point with a core hole, in VASP, from a semilocal warm-up, 6 runs (180 atoms): 1,911 to 3,276 s each on 16 vCPUs (AMD EPYC, Intel Xeon).", "PBEsol single points without a core hole and with each, in VASP, from a semilocal warm-up, 4 runs (180 atoms): 298 to 896 s each on 16 vCPUs (AMD EPYC, Intel Xeon).", "PBEsol single point without a core hole, in VASP, from a semilocal warm-up (180 atoms): 259 s on 16 vCPUs (AMD EPYC)."]}